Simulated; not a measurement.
{"formula": "CuTi2O5", "space_group": "C2/c", "property": "electronic permittivity and Born charges", "method": {"name": "HSE06 perturbation theory, with the ions held, on the structure from r²SCAN, in its magnetic order", "program": "dft", "known_error": "In our tests of HSE06 on 15 magnetic insulators, beside four in which it gave no value or didn't finish, the electronic permittivity was typically 6% from the measured one, and no crystal's mean error was much over 10%, except in two compounds of Eu, whose values were 20 and 51% too high."}, "notes": ["The indices and the reflectance, at normal incidence, hold well below the gap and above the vibrations, and the polarisability is by Clausius and Mossotti's relation. A single permittivity is a mean over directions, and the single index and the reflectance follow from the mean electronic permittivity. The principal indices are listed lowest first, and the birefringence is their spread.", "Tensors have x along a and y in the plane of a and b, and a Born tensor is that of the atom at its site's listed position, with a row for each direction of the field. An element's sites are numbered in the structure's order.", "The structure's stability wasn't tested in HSE06.", "The remaining notes are on the crystal's structure and ground state.", "r²SCAN can choose the wrong magnetic order, or give one to a crystal that really has none."], "caution": "Some of these results are doubtful; see the notes after them.", "values": {"electronic_permittivity": 5.34, "refractive_index": 2.31, "principal_refractive_indices": [2.253, 2.332, 2.347], "birefringence": 0.093, "reflectance_below_the_gap": 0.157, "electronic_polarisability_Å3_per_formula_unit": 11.9, "electronic_permittivity_tensor": [[5.45, 0, -0.15], [0, 5.44, 0], [-0.15, 0, 5.14]], "born_charges_e": [{"site": "Cu", "mean": 2.27, "tensor": [[1.97, -0.02, -0.11], [0.06, 2.71, 0.43], [0.05, 0.24, 2.12]]}, {"site": "Ti", "mean": 5.53, "tensor": [[5.9, 0.47, -0.15], [-0.21, 5.49, -0.57], [-0.24, 0.69, 5.2]]}, {"site": "O1", "mean": -2.46, "tensor": [[-2.72, 0, 0.49], [0, -2.57, 0], [0.53, 0, -2.08]]}, {"site": "O2", "mean": -2.69, "tensor": [[-2.28, -0.48, 0.62], [-0.43, -2.01, 0.47], [0.53, 0.23, -3.77]]}, {"site": "O3", "mean": -2.75, "tensor": [[-3.25, 1.84, -0.66], [2.04, -3.55, 0.28], [-0.58, 0.18, -1.45]]}]}, "structure": {"cell": {"a": 10.353, "b": 4.993, "c": 6.898, "beta": 108.91}, "sites": [["Cu", "4a", 0, 0, 0], ["Ti", "8f", 0.1349, 0.4805, 0.2239], ["O", "4e", 0, 0.1934, 0.25], ["O", "8f", 0.0813, 0.3493, 0.9429], ["O", "8f", 0.206, 0.1915, 0.6669]], "relaxed_in": "r²SCAN", "starting_structure": "a calculated one from the Open Quantum Materials Database"}, "ground_state": {"method": "r²SCAN", "program": "dft", "energy_above_hull_meV_per_atom": 62, "magnetic_order": "antiferromagnetic"}, "notes_on_the_results": {"notes": ["Where the gap without exact exchange is narrow or closed, as it is here, HSE06's electronic permittivity can be far off.", "The remaining notes are on the crystal's structure and ground state.", "Without a U, the gap in r²SCAN of a compound with moments on an open d shell can be several times too narrow."]}, "run_times": {"this_property": ["HSE06 single point (16 atoms, 60 k-points, spin-polarised): 58 s on 16 vCPUs (AMD EPYC).", "HSE06 DFPT permittivity and Born charges with their ground state (16 atoms, 60 k-points, further k-points of its own for the field's response, spin-polarised): 5.6 min on 32 vCPUs (AMD EPYC).", "Together these used 3.2 vCPU-hours."]}}